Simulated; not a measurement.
{"formula": "LaHf2Co9", "space_group": "R-3m", "property": "magnetic ground state among collinear orders", "method": {"name": "r²SCAN", "program": "dft", "known_error": "On metals of V to Ni other than oxides and halides in our tests, it told rightly whether a magnet has a net moment or is an antiferromagnet in 82 of 96, made strong magnets' net moments 14% too large on average, and gave moments to 13 of 22 that have no magnetic order. Its competing phases and elements may have used any of our builds. Put on one zero, their energies agreed within 0.13 meV per atom in nine of ten, but about one magnetic run in fifty ended in another state."}, "notes": ["The moments are spins alone, and a site's is that within a sphere whose radius is about 0.4 of its atom's shortest bond.", "A label such as Co1 counts that element's sites, in the structure's order.", "The values with spin–orbit coupling rest on a further run, with no atom moved and the spins started along c. All the others leave it out.", "Moments that are too large can reverse the polarisation's sign, as they do in iron.", "r²SCAN puts the magnetic metals Cr, Fe and Co too low in energy beside many of their compounds, so one that has been made can seem unstable, most of all where that element is among its competing phases.", "In our tests r²SCAN made most magnetic metals' net moments too large, a few by over half. A weak moment can be several times too large, and even a large one may not be real."], "caution": "Some of these results are doubtful; see the notes after them.", "values": {"magnetic_order": "ferromagnetic", "kind_of_order_is_decided_in_this_method": true, "net_moment_μB_per_formula_unit": 11.67, "magnetisation_T": 0.81, "site_moments_μB": {"La": -0.22, "Hf": -0.35, "Co1": 1.84, "Co2": 1.76, "Co3": 1.55}, "spin_polarisation_at_fermi_level_percent": -45, "with_spin_orbit": {"sizes_of_spin_moments_μB": {"La": 0.22, "Hf": 0.35, "Co": {"from": 1.54, "to": 1.83}}, "net_spin_moment_μB_per_formula_unit": 11.62}, "without_it_on_the_same_k_points": {"sizes_of_spin_moments_μB": {"La": 0.22, "Hf": 0.35, "Co": {"from": 1.54, "to": 1.83}}, "net_spin_moment_μB_per_formula_unit": 11.62}, "list_of_orders": [{"order": "parallel spins", "energy_meV_per_magnetic_atom": 0}, {"order": "spins opposed in none of the Co1–Co3 pairs at 2.38 Å, none of the Co2–Co3 pairs at 2.40 Å and all at 2.58 Å", "energy_meV_per_magnetic_atom": 51}, {"order": "spins opposed in half of the Co1–Co3 pairs at 2.38 Å, half of the Co2–Co3 pairs at 2.40 Å and half at 2.58 Å", "energy_meV_per_magnetic_atom": 79}, {"order": "spins opposed in all of the Co1–Co3 pairs at 2.38 Å, all of the Co2–Co3 pairs at 2.40 Å and all at 2.58 Å (1.2 to 1.6 μB on Co)", "energy_meV_per_magnetic_atom": 190}]}, "structure": {"cell": {"a": 4.965, "c": 23.567}, "sites": [["La", "3a", 0, 0, 0], ["Hf", "6c", 0, 0, 0.1425], ["Co", "3b", 0, 0, 0.5], ["Co", "6c", 0, 0, 0.329], ["Co", "18h", 0.1658, 0.8342, 0.2469]], "relaxed_in": "r²SCAN", "starting_structure": "a calculated one from the Alexandria database"}, "ground_state": {"method": "r²SCAN", "program": "dft", "energy_above_hull_meV_per_atom": 80}, "notes_on_the_results": {"notes": ["By their coarse meshes of k-points, the list's energies can be several meV off.", "The polarisation is averaged over about 0.1 eV, and is negative since it favours the minority spin.", "The opposed moments on Hf are too small to count in the order's name, and over 0.5 μB they would make it ferrimagnetic.", "This is the lowest state found from 15 collinear starts. The list's distances and energies, per Co, are from rougher runs with fewer k-points, on the structure relaxed from parallel spins. With the two compared states relaxed and with the full k-points, the best other state lies 48 meV per Co higher. The list leaves out further states, from +79 up."]}}